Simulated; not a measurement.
{"formula": "Rb2CdI2Cl2", "space_group": "I4/mmm", "property": "refractive index and optical absorption", "method": {"name": "r²SCAN+rVV10 by independent particles, moved to HSE06's gap, without excitons, local fields, phonons or spin–orbit coupling", "program": "dft", "known_error": "In our tests on 54 crystals with direct gaps over 1.2 eV, it missed the refractive index measured below the gap by 3% on average, while Abbe numbers were about a quarter too high, and absorption near the edge was often only half the measured."}, "notes": ["If p, d or f levels of I form a band edge, spin–orbit coupling mixes them, which can brighten a weak or forbidden transition, though not one that parity forbids, and can shrink the spread between polarisations.", "The onsets share the error of HSE06's gap. In our tests on 31 oxides and halides of Zn, Cd, Ga, In, Ge, Sn or Sb, HSE06's gap was nearly always narrower than the measured one, by 0.55 eV on average.", "The remaining notes are on the crystal's structure and ground state.", "The gap of a halide in r²SCAN+rVV10 is typically 25 to 35% too narrow, by our tests.", "With spin–orbit coupling a gap in r²SCAN+rVV10 is usually too narrow, so it needn't be nearer the real one than the gap without."], "caution": "Some of these results are doubtful; see the notes after them.", "values": {"refractive_index_at_long_wavelengths": 1.83, "electronic_permittivity": 3.35, "refractive_index_at_589_nm": 1.88, "refractive_index_at_589_nm_by_polarisation": {"across c": 1.84, "along c": 1.95}, "birefringence_at_long_wavelengths": 0.082, "birefringence_at_589_nm": 0.104, "abbe_number": 22, "onset_of_direct_absorption_at_1_per_μm_eV": 3.6, "onset_above_band_gap_eV": 0.21, "onset_of_direct_absorption_at_10_per_μm_eV": 4.52, "direct_absorption_at_589_nm_per_μm": 0, "efficiency_of_an_ideal_solar_cell_0.5_μm_thick_by_direct_absorption_percent": 1.1}, "structure": {"cell": {"a": 5.286, "c": 17.66}, "sites": [["Rb", "4e", 0, 0, 0.3736], ["Cd", "2a", 0, 0, 0], ["I", "4e", 0, 0, 0.1654], ["Cl", "4c", 0, 0.5, 0]], "relaxed_in": "r²SCAN+rVV10", "starting_structure": "a calculated one from the Alexandria database"}, "ground_state": {"method": "r²SCAN+rVV10", "program": "dft", "energy_above_hull_meV_per_atom": 0, "magnetic_order": "none"}, "notes_on_the_results": {"notes": ["Every transition is moved up by 0.58 eV, which makes the least direct gap 3.40 eV, as in HSE06. That is also its band gap.", "The transition across r²SCAN+rVV10's least direct gap, at Γ, is weak: its Kane energy 2|p|²/m is 0.70 eV, as a mean over polarisations (1.1 across c and 0.00 along c). That is summed over the 2 transitions within about 0.03 eV of the lowest. The first transition at that point whose mean Kane energy is 1 eV or more lies 0.33 eV higher.", "Some polarisation reaches 1 per μm at 3.50 eV, and at 3.69 eV all of them do, a spread of 0.19 eV. By axis, it is first reached at 3.50 eV across c and 3.69 eV along c.", "Up to 10 eV, the mean ε₂, smoothed by 0.1 eV, has peaks of 1.5 at 5.0 eV, 6.9 at 7.2 eV and 4.6 at 8.4 eV.", "Spin–orbit coupling, which is left out, narrows the least direct gap by 0.32 eV, and may move the onsets by as much. A solar cell's efficiency could be far from this one."]}, "run_times": {"this_property": ["HSE06 single point with band energies (7 atoms, 75 k-points, bands at 5 k-points): 24 s on 16 vCPUs (Intel Xeon).", "r²SCAN+rVV10 single point with independent-particle optics (7 atoms, 64 k-points, 86 bands, k·p interpolation between the k-points): 50 s on 4 vCPUs (Intel Xeon).", "r²SCAN+rVV10 single point with independent-particle optics (7 atoms, 64 k-points, 1 k-point for the optics, 18 empty bands): 30 s on 4 vCPUs (Intel Xeon).", "Together these used 12 vCPU-minutes."]}}